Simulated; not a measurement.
{"material": "amorphous Si₀.₉Ga₀.₁O₁.₆₇N₀.₁₉ on 4H-SiC", "family": "amorphous insulators on GaN and silicon carbide", "design": {"channel": "4H-SiC", "host": "Si", "guest": "Ga", "share": 0.1, "nitrogen": 0.1}, "what": "one periodic stack of amorphous Si₀.₉Ga₀.₁O₁.₆₇N₀.₁₉ and 4H-SiC(0001), with two interfaces", "formula": "Ga4C120H24N8O76Si155", "method": "Quenched from the melt with the learned potential PET-MAD, and partly relaxed in r²SCAN with the channel's inner planes held. The barriers use this stack's line-up, HSE06 edges for the channel, and dielectric-dependent PBE0 edges for the vibrating glass. The channel is two mirrored halves, whose backs are capped with hydrogen and face each other across a gap.", "check_against_measurements": {"summary": "Barriers for holes were compared with 18 photoemission values from three groups, mostly of simple oxides on GaN. A change of insulator within one group's values was 0.63 eV off, against 1.03 eV for predicting no change, but among the metal oxides alone it was hardly better than predicting no change. Barriers for electrons failed the same check (1.6 eV off, no better than no change), and oxynitrides, the interface's own dipole and the other properties are unchecked.", "properties": {"barrier for holes": {"bar": "missed, with an error in a change of 0.63 eV, where 0.5 was allowed and predicting no change gives 1.03", "least_change_taken_as_resolved": "0.65 eV"}}, "failed": {"barrier for electrons": "an error in a change of 1.63 eV, against a bar of 0.50 and 1.60 for predicting no change"}}, "known_limit": "Against 12 measured cases on GaN and SiC, ten of this method's conduction edges were within about 0.8 eV, as often high as low. MgO's was about 3 eV too low, and that of an oxide of Al and Ti 1.5 eV too high. So a change in the barrier for electrons between insulators was no better than predicting none.", "caveats": ["By our own rule, a cell is partly crystallised if its cations' strongest Bragg peak is over half a perfect crystal's. Glassy ones have 0.15 to 0.4 of it, and some lie between.", "The hybrid's gaps of these glasses can miss those of real films by about 2 eV either way. Silica's is 9.9 eV against a measured 8.9 (Afanas'ev and Stesmans, 2000), and MgO's barriers on GaN are 2.3 eV for holes and 0.1 for electrons, against a measured 1.2 and 2.8 (Supardan and colleagues, 2019)."], "against_photoemission": "This very pair wasn't compared. In the check's SiO₂ on 4H-SiC, the insulator's conduction edge over the channel's valence edge is 0.13 eV above one group's measured value, and the barrier for holes is 0.88 eV above one group's measured value. Nitrogen moves the valence edge, and this design may miss by another amount.", "quench_ps": 13.8, "partly_crystallised": false, "strongest_bragg_peak_of_the_cations": 0.189, "barriers_ev": {"electrons": 2.616, "holes": 2.414}, "r2scan_gap_at_one_k_point_ev": 1.095, "largest_force_left_ev_angstrom": 0.116, "structure_from_learned_potential": {"lattice_angstrom": [[9.228, 5.328, 0.0], [-9.228, 5.328, 0.0], [0.0, 0.0, 46.252]], "sites_fractional": [["Si", 0.994, 0.5015, 0.5934], ["Si", 0.1616, 0.8316, 0.5916], ["Si", 0.9958, 0.9971, 0.5939], ["Si", 0.1663, 0.3355, 0.5914], ["Si", 0.3321, 0.67, 0.5931], ["Si", 0.3315, 0.1658, 0.5935], ["Si", 0.4993, 0.4992, 0.5927], ["Si", 0.6685, 0.8397, 0.5933], ["Si", 0.4944, 0.995, 0.5932], ["Si", 0.664, 0.3333, 0.5921], ["Si", 0.8331, 0.6672, 0.5923], ["Si", 0.8329, 0.1673, 0.5859], ["C", 0.1634, 0.6647, 0.579], ["C", 0.3309, 0.9985, 0.5793], ["C", 0.163, 0.165, 0.5799], ["C", 0.3335, 0.5026, 0.5794], ["C", 0.5005, 0.8336, 0.579], ["C", 0.4976, 0.3324, 0.5789], ["C", 0.6665, 0.6701, 0.5804], ["C", 0.8342, 0.0014, 0.5783], ["C", 0.6631, 0.1635, 0.5795], ["C", 0.8295, 0.4994, 0.5782], ["C", 0.9975, 0.8349, 0.5784], ["C", 0.9977, 0.3361, 0.579], ["Si", 0.1659, 0.6663, 0.5382], ["Si", 0.3327, 0.9994, 0.5383], ["Si", 0.1662, 0.1657, 0.5385], ["Si", 0.3339, 0.5009, 0.5383], ["Si", 0.4998, 0.8329, 0.5382], ["Si", 0.4995, 0.3334, 0.5382], ["Si", 0.6665, 0.6672, 0.5386], ["Si", 0.8336, 0.9997, 0.5372], ["Si", 0.6653, 0.1657, 0.5375], ["Si", 0.8328, 0.5005, 0.5379], ["Si", 0.9998, 0.8339, 0.5379], ["Si", 0.9999, 0.3345, 0.5374], ["C", 0.1667, 0.5, 0.5246], ["C", 0.3333, 0.8333, 0.5246], ["C", 0.1667, 1.0, 0.5246], ["C", 0.3333, 0.3333, 0.5246], ["C", 0.5, 0.6667, 0.5246], ["C", 0.5, 0.1667, 0.5246], ["C", 0.6667, 0.5, 0.5246], ["C", 0.8333, 0.8333, 0.5246], ["C", 0.6667, 1.0, 0.5246], ["C", 0.8333, 0.3333, 0.5246], ["C", 0.0, 0.6667, 0.5246], ["C", 0.0, 0.1667, 0.5246], ["Si", 0.1667, 0.5, 0.4836], ["Si", 0.3333, 0.8333, 0.4836], ["Si", 0.1667, 1.0, 0.4836], ["Si", 0.3333, 0.3333, 0.4836], ["Si", 0.5, 0.6667, 0.4836], ["Si", 0.5, 0.1667, 0.4836], ["Si", 0.6667, 0.5, 0.4836], ["Si", 0.8333, 0.8333, 0.4836], ["Si", 0.6667, 1.0, 0.4836], ["Si", 0.8333, 0.3333, 0.4836], ["Si", 0.0, 0.6667, 0.4836], ["Si", 0.0, 0.1667, 0.4836], ["C", 0.1667, 0.6667, 0.47], ["C", 0.3333, 0.0, 0.47], ["C", 0.1667, 0.1667, 0.47], ["C", 0.3333, 0.5, 0.47], ["C", 0.5, 0.8333, 0.47], ["C", 0.5, 0.3333, 0.47], ["C", 0.6667, 0.6667, 0.47], ["C", 0.8333, 0.0, 0.47], ["C", 0.6667, 0.1667, 0.47], ["C", 0.8333, 0.5, 0.47], ["C", 0.0, 0.8333, 0.47], ["C", 0.0, 0.3333, 0.47], ["Si", 0.1667, 0.6667, 0.4292], ["Si", 0.3333, 0.0, 0.4292], ["Si", 0.1667, 0.1667, 0.4292], ["Si", 0.3333, 0.5, 0.4292], ["Si", 0.5, 0.8333, 0.4292], ["Si", 0.5, 0.3333, 0.4292], ["Si", 0.6667, 0.6667, 0.4292], ["Si", 0.8333, 0.0, 0.4292], ["Si", 0.6667, 0.1667, 0.4292], ["Si", 0.8333, 0.5, 0.4292], ["Si", 0.0, 0.8333, 0.4292], ["Si", 0.0, 0.3333, 0.4292], ["C", 1.0, 0.5, 0.4157], ["C", 0.1667, 0.8333, 0.4157], ["C", 0.0, 0.0, 0.4157], ["C", 0.1667, 0.3333, 0.4157], ["C", 0.3333, 0.6667, 0.4157], ["C", 0.3333, 0.1667, 0.4157], ["C", 0.5, 0.5, 0.4157], ["C", 0.6667, 0.8333, 0.4157], ["C", 0.5, 1.0, 0.4157], ["C", 0.6667, 0.3333, 0.4157], ["C", 0.8333, 0.6667, 0.4157], ["C", 0.8333, 0.1667, 0.4157], ["Si", 1.0, 0.5, 0.3747], ["Si", 0.1667, 0.8333, 0.3747], ["Si", 0.0, 0.0, 0.3747], ["Si", 0.1667, 0.3333, 0.3747], ["Si", 0.3333, 0.6667, 0.3747], ["Si", 0.3333, 0.1667, 0.3747], ["Si", 0.5, 0.5, 0.3747], ["Si", 0.6667, 0.8333, 0.3747], ["Si", 0.5, 1.0, 0.3747], ["Si", 0.6667, 0.3333, 0.3747], ["Si", 0.8333, 0.6667, 0.3747], ["Si", 0.8333, 0.1667, 0.3747], ["C", 0.1667, 0.6667, 0.3611], ["C", 0.3333, 0.0, 0.3611], ["C", 0.1667, 0.1667, 0.3611], ["C", 0.3333, 0.5, 0.3611], ["C", 0.5, 0.8333, 0.3611], ["C", 0.5, 0.3333, 0.3611], ["C", 0.6667, 0.6667, 0.3611], ["C", 0.8333, 0.0, 0.3611], ["C", 0.6667, 0.1667, 0.3611], ["C", 0.8333, 0.5, 0.3611], ["C", 0.0, 0.8333, 0.3611], ["C", 0.0, 0.3333, 0.3611], ["H", 0.1667, 0.6667, 0.338], ["H", 0.3333, 0.0, 0.338], ["H", 0.1667, 0.1667, 0.338], ["H", 0.3333, 0.5, 0.338], ["H", 0.5, 0.8333, 0.338], ["H", 0.5, 0.3333, 0.338], ["H", 0.6667, 0.6667, 0.338], ["H", 0.8333, 0.0, 0.338], ["H", 0.6667, 0.1667, 0.338], ["H", 0.8333, 0.5, 0.338], ["H", 0.0, 0.8333, 0.338], ["H", 0.0, 0.3333, 0.338], ["Si", 0.0065, 0.4988, 0.9997], ["Si", 0.1692, 0.8437, 0.9998], ["Si", 0.9993, 0.0015, 0.9996], ["Si", 0.1767, 0.3383, 0.9988], ["Si", 0.3287, 0.6736, 0.9989], ["Si", 0.3356, 0.1722, 0.002], ["Si", 0.5042, 0.5111, 0.9999], ["Si", 0.6703, 0.8404, 0.999], ["Si", 0.4977, 0.0045, 0.999], ["Si", 0.6621, 0.339, 0.9986], ["Si", 0.843, 0.6733, 0.0012], ["Si", 0.8383, 0.1695, 0.0003], ["C", 0.1648, 0.6726, 0.0133], ["C", 0.3356, 0.0045, 0.0147], ["C", 0.1665, 0.1689, 0.0131], ["C", 0.3357, 0.5088, 0.0129], ["C", 0.5002, 0.8372, 0.0117], ["C", 0.5006, 0.3411, 0.0142], ["C", 0.6731, 0.674, 0.0129], ["C", 0.8347, 0.0028, 0.0143], ["C", 0.668, 0.1717, 0.0113], ["C", 0.8358, 0.5, 0.0121], ["C", 0.0044, 0.8402, 0.0148], ["C", 0.0059, 0.3341, 0.0134], ["Si", 0.1662, 0.6678, 0.0542], ["Si", 0.3335, 0.0002, 0.0549], ["Si", 0.166, 0.167, 0.0543], ["Si", 0.3335, 0.5016, 0.0541], ["Si", 0.4999, 0.8339, 0.0537], ["Si", 0.5003, 0.3348, 0.0547], ["Si", 0.6678, 0.6682, 0.0542], ["Si", 0.8337, 0.0002, 0.0546], ["Si", 0.6666, 0.1676, 0.0536], ["Si", 0.8337, 0.4995, 0.0539], ["Si", 0.0011, 0.8349, 0.0549], ["Si", 0.0014, 0.3332, 0.0543], ["C", 0.1667, 0.5, 0.0679], ["C", 0.3333, 0.8333, 0.0679], ["C", 0.1667, 1.0, 0.0679], ["C", 0.3333, 0.3333, 0.0679], ["C", 0.5, 0.6667, 0.0679], ["C", 0.5, 0.1667, 0.0679], ["C", 0.6667, 0.5, 0.0679], ["C", 0.8333, 0.8333, 0.0679], ["C", 0.6667, 1.0, 0.0679], ["C", 0.8333, 0.3333, 0.0679], ["C", 0.0, 0.6667, 0.0679], ["C", 0.0, 0.1667, 0.0679], ["Si", 0.1667, 0.5, 0.1089], ["Si", 0.3333, 0.8333, 0.1089], ["Si", 0.1667, 1.0, 0.1089], ["Si", 0.3333, 0.3333, 0.1089], ["Si", 0.5, 0.6667, 0.1089], ["Si", 0.5, 0.1667, 0.1089], ["Si", 0.6667, 0.5, 0.1089], ["Si", 0.8333, 0.8333, 0.1089], ["Si", 0.6667, 1.0, 0.1089], ["Si", 0.8333, 0.3333, 0.1089], ["Si", 0.0, 0.6667, 0.1089], ["Si", 0.0, 0.1667, 0.1089], ["C", 0.1667, 0.6667, 0.1225], ["C", 0.3333, 0.0, 0.1225], ["C", 0.1667, 0.1667, 0.1225], ["C", 0.3333, 0.5, 0.1225], ["C", 0.5, 0.8333, 0.1225], ["C", 0.5, 0.3333, 0.1225], ["C", 0.6667, 0.6667, 0.1225], ["C", 0.8333, 0.0, 0.1225], ["C", 0.6667, 0.1667, 0.1225], ["C", 0.8333, 0.5, 0.1225], ["C", 0.0, 0.8333, 0.1225], ["C", 0.0, 0.3333, 0.1225], ["Si", 0.1667, 0.6667, 0.1633], ["Si", 0.3333, 0.0, 0.1633], ["Si", 0.1667, 0.1667, 0.1633], ["Si", 0.3333, 0.5, 0.1633], ["Si", 0.5, 0.8333, 0.1633], ["Si", 0.5, 0.3333, 0.1633], ["Si", 0.6667, 0.6667, 0.1633], ["Si", 0.8333, 0.0, 0.1633], ["Si", 0.6667, 0.1667, 0.1633], ["Si", 0.8333, 0.5, 0.1633], ["Si", 0.0, 0.8333, 0.1633], ["Si", 0.0, 0.3333, 0.1633], ["C", 1.0, 0.5, 0.1768], ["C", 0.1667, 0.8333, 0.1768], ["C", 0.0, 0.0, 0.1768], ["C", 0.1667, 0.3333, 0.1768], ["C", 0.3333, 0.6667, 0.1768], ["C", 0.3333, 0.1667, 0.1768], ["C", 0.5, 0.5, 0.1768], ["C", 0.6667, 0.8333, 0.1768], ["C", 0.5, 1.0, 0.1768], ["C", 0.6667, 0.3333, 0.1768], ["C", 0.8333, 0.6667, 0.1768], ["C", 0.8333, 0.1667, 0.1768], ["Si", 1.0, 0.5, 0.2177], ["Si", 0.1667, 0.8333, 0.2177], ["Si", 0.0, 0.0, 0.2177], ["Si", 0.1667, 0.3333, 0.2177], ["Si", 0.3333, 0.6667, 0.2177], ["Si", 0.3333, 0.1667, 0.2177], ["Si", 0.5, 0.5, 0.2177], ["Si", 0.6667, 0.8333, 0.2177], ["Si", 0.5, 1.0, 0.2177], ["Si", 0.6667, 0.3333, 0.2177], ["Si", 0.8333, 0.6667, 0.2177], ["Si", 0.8333, 0.1667, 0.2177], ["C", 0.1667, 0.6667, 0.2314], ["C", 0.3333, 0.0, 0.2314], ["C", 0.1667, 0.1667, 0.2314], ["C", 0.3333, 0.5, 0.2314], ["C", 0.5, 0.8333, 0.2314], ["C", 0.5, 0.3333, 0.2314], ["C", 0.6667, 0.6667, 0.2314], ["C", 0.8333, 0.0, 0.2314], ["C", 0.6667, 0.1667, 0.2314], ["C", 0.8333, 0.5, 0.2314], ["C", 0.0, 0.8333, 0.2314], ["C", 0.0, 0.3333, 0.2314], ["H", 0.1667, 0.6667, 0.2545], ["H", 0.3333, 0.0, 0.2545], ["H", 0.1667, 0.1667, 0.2545], ["H", 0.3333, 0.5, 0.2545], ["H", 0.5, 0.8333, 0.2545], ["H", 0.5, 0.3333, 0.2545], ["H", 0.6667, 0.6667, 0.2545], ["H", 0.8333, 0.0, 0.2545], ["H", 0.6667, 0.1667, 0.2545], ["H", 0.8333, 0.5, 0.2545], ["H", 0.0, 0.8333, 0.2545], ["H", 0.0, 0.3333, 0.2545], ["O", 0.8532, 0.671, 0.6275], ["O", 0.956, 0.5693, 0.7324], ["O", 0.415, 0.7389, 0.8746], ["O", 0.5435, 0.0461, 0.7722], ["O", 0.8504, 0.154, 0.9652], ["O", 0.845, 0.8121, 0.8341], ["Si", 0.0679, 0.2709, 0.6544], ["O", 0.7396, 0.5287, 0.9236], ["O", 0.7747, 0.3468, 0.8367], ["O", 0.2125, 0.3474, 0.9635], ["Si", 0.8226, 0.0781, 0.884], ["O", 0.8686, 0.5062, 0.8821], ["Si", 0.7291, 0.6793, 0.8138], ["O", 0.3814, 0.0924, 0.8123], ["O", 0.476, 0.7436, 0.7721], ["Si", 0.5594, 0.0797, 0.7369], ["Si", 0.4108, 0.8365, 0.65], ["O", 0.523, 0.8311, 0.6718], ["Si", 0.1645, 0.5711, 0.9418], ["Si", 0.1327, 0.5045, 0.8343], ["Si", 0.8704, 0.4792, 0.8142], ["O", 0.1341, 0.1815, 0.6683], ["O", 0.3673, 0.4786, 0.8665], ["O", 0.3636, 0.5028, 0.6722], ["O", 0.8423, 0.2397, 0.8827], ["N", 0.9825, 0.5118, 0.6306], ["O", 0.1598, 0.3503, 0.6257], ["O", 0.7446, 0.3615, 0.6862], ["O", 0.9806, 0.1273, 0.72], ["Si", 0.3161, 0.6811, 0.7872], ["O", 0.6648, 0.9639, 0.8724], ["O", 0.0331, 0.4799, 0.9653], ["O", 0.3302, 0.1596, 0.6277], ["O", 0.9656, 0.7785, 0.9158], ["O", 0.1529, 0.5267, 0.8689], ["O", 0.3423, 0.3251, 0.8205], ["Si", 0.5921, 0.4434, 0.9423], ["O", 0.0407, 0.3347, 0.8267], ["Si", 0.3359, 0.0278, 0.9508], ["Si", 0.0005, 0.8376, 0.9493], ["N", 0.976, 0.979, 0.9613], ["O", 0.301, 0.0664, 0.6933], ["O", 0.8356, 0.0298, 0.9164], ["Si", 0.6048, 0.3405, 0.7048], ["O", 0.8081, 0.9572, 0.6835], ["Si", 0.0064, 0.492, 0.756], ["O", 0.303, 0.8248, 0.7934], ["N", 0.2728, 0.5205, 0.92], ["O", 0.8849, 0.0415, 0.8084], ["Si", 0.0888, 0.27, 0.738], ["Si", 0.5026, 0.901, 0.861], ["O", 0.9394, 0.0576, 0.8653], ["Si", 0.9836, 0.7002, 0.7111], ["O", 0.7677, 0.9349, 0.7489], ["Si", 0.2352, 0.4764, 0.6946], ["O", 0.8875, 0.4283, 0.7821], ["O", 0.696, 0.0799, 0.7191], ["Si", 0.9083, 0.602, 0.9117], ["O", 0.2673, 0.6282, 0.7071], ["Ga", 0.3003, 0.1761, 0.6654], ["O", 0.6385, 0.3478, 0.9635], ["N", 0.5353, 0.2115, 0.728], ["Si", 0.6875, 0.6495, 0.7088], ["Si", 0.9979, 0.6743, 0.642], ["O", 0.5187, 0.9406, 0.8266], ["Si", 0.9458, 0.9871, 0.8347], ["Si", 0.3967, 0.4917, 0.8317], ["Si", 0.4399, 0.9842, 0.8009], ["Si", 0.2981, 0.1597, 0.831], ["Si", 0.8356, 0.0074, 0.9504], ["N", 0.5815, 0.7043, 0.725], ["O", 0.4412, 0.3744, 0.9215], ["O", 0.4218, 0.9202, 0.7213], ["O", 0.3392, 0.6948, 0.628], ["O", 0.136, 0.8122, 0.6266], ["O", 0.3392, 0.1661, 0.9668], ["O", 0.9638, 0.9783, 0.6292], ["O", 0.1733, 0.5859, 0.7672], ["O", 0.6619, 0.3179, 0.6266], ["O", 0.9934, 0.3493, 0.7413], ["Ga", 0.03, 0.2155, 0.7994], ["O", 0.4675, 0.0059, 0.9638], ["O", 0.6057, 0.2592, 0.8849], ["O", 0.0636, 0.6091, 0.9209], ["O", 0.7904, 0.5707, 0.8111], ["O", 0.8787, 0.691, 0.9666], ["O", 0.6444, 0.4915, 0.7205], ["O", 0.3615, 0.0755, 0.9175], ["O", 0.3409, 0.1699, 0.8649], ["O", 0.504, 0.4955, 0.6276], ["O", 0.1212, 0.057, 0.8276], ["O", 0.6935, 0.8786, 0.6282], ["Si", 0.8092, 0.0203, 0.7177], ["O", 0.1423, 0.8281, 0.7191], ["Si", 0.3066, 0.5703, 0.8839], ["O", 0.2332, 0.3688, 0.7194], ["Si", 0.8335, 0.9833, 0.6489], ["N", 0.3, 0.5716, 0.8167], ["O", 0.081, 0.3944, 0.6766], ["O", 0.687, 0.8683, 0.9636], ["O", 0.4232, 0.9824, 0.8737], ["O", 0.8917, 0.1633, 0.6439], ["Si", 0.6331, 0.7769, 0.7587], ["Ga", 0.4596, 0.7629, 0.7079], ["Ga", 0.8125, 0.3845, 0.6514], ["O", 0.0379, 0.579, 0.8249], ["O", 0.2903, 0.8416, 0.6704], ["O", 0.4859, 0.9789, 0.6283], ["O", 0.8615, 0.748, 0.7145], ["N", 0.5102, 0.5224, 0.9629], ["N", 0.1711, 0.8765, 0.9617], ["Si", 0.3522, 0.4394, 0.9412], ["O", 0.5682, 0.5974, 0.8274], ["O", 0.3018, 0.6763, 0.9637], ["Si", 0.7713, 0.3368, 0.872], ["O", 0.6538, 0.6307, 0.6739], ["Si", 0.4363, 0.1291, 0.8859], ["Si", 0.5046, 0.4974, 0.6623], ["Si", 0.289, 0.9176, 0.7009], ["O", 0.7103, 0.7223, 0.7813], ["O", 0.4864, 0.3448, 0.6763], ["O", 0.1371, 0.2408, 0.7689], ["O", 0.9831, 0.6668, 0.6764]]}, "structure_after_r2scan": {"lattice_angstrom": [[9.228, 5.328, 0.0], [-9.228, 5.328, 0.0], [0.0, 0.0, 46.252]], "sites_fractional": [["Si", 0.994, 0.4986, 0.5935], ["Si", 0.1609, 0.8288, 0.5921], ["Si", 0.9952, 0.9941, 0.5937], ["Si", 0.1659, 0.3323, 0.5917], ["Si", 0.3319, 0.6668, 0.5929], ["Si", 0.3308, 0.163, 0.5937], ["Si", 0.4989, 0.4961, 0.593], ["Si", 0.6677, 0.8369, 0.5933], ["Si", 0.4935, 0.9919, 0.5937], ["Si", 0.6634, 0.3305, 0.5924], ["Si", 0.8329, 0.6644, 0.5927], ["Si", 0.8322, 0.1646, 0.5866], ["C", 0.1636, 0.6628, 0.5791], ["C", 0.3303, 0.996, 0.5796], ["C", 0.1628, 0.1628, 0.5799], ["C", 0.3331, 0.4996, 0.5796], ["C", 0.5, 0.8313, 0.579], ["C", 0.4972, 0.33, 0.579], ["C", 0.666, 0.6673, 0.5807], ["C", 0.8335, 0.9992, 0.5783], ["C", 0.6622, 0.1608, 0.5797], ["C", 0.8293, 0.4971, 0.5783], ["C", 0.9972, 0.8323, 0.5785], ["C", 0.9977, 0.3333, 0.5791], ["Si", 0.1658, 0.6659, 0.5384], ["Si", 0.3325, 0.9988, 0.5386], ["Si", 0.166, 0.1653, 0.5387], ["Si", 0.3339, 0.5003, 0.5385], ["Si", 0.4998, 0.8326, 0.5383], ["Si", 0.4995, 0.333, 0.5384], ["Si", 0.6664, 0.6667, 0.5388], ["Si", 0.8335, 0.9996, 0.5373], ["Si", 0.6653, 0.1652, 0.5378], ["Si", 0.8326, 0.5001, 0.5381], ["Si", 0.9999, 0.8335, 0.5381], ["Si", 0.9996, 0.334, 0.5376], ["C", 0.1667, 0.5, 0.5246], ["C", 0.3333, 0.8333, 0.5246], ["C", 0.1667, 1.0, 0.5246], ["C", 0.3333, 0.3333, 0.5246], ["C", 0.5, 0.6667, 0.5246], ["C", 0.5, 0.1667, 0.5246], ["C", 0.6667, 0.5, 0.5246], ["C", 0.8333, 0.8333, 0.5246], ["C", 0.6667, 1.0, 0.5246], ["C", 0.8333, 0.3333, 0.5246], ["C", 0.0, 0.6667, 0.5246], ["C", 0.0, 0.1667, 0.5246], ["Si", 0.1667, 0.5, 0.4836], ["Si", 0.3333, 0.8333, 0.4836], ["Si", 0.1667, 1.0, 0.4836], ["Si", 0.3333, 0.3333, 0.4836], ["Si", 0.5, 0.6667, 0.4836], ["Si", 0.5, 0.1667, 0.4836], ["Si", 0.6667, 0.5, 0.4836], ["Si", 0.8333, 0.8333, 0.4836], ["Si", 0.6667, 1.0, 0.4836], ["Si", 0.8333, 0.3333, 0.4836], ["Si", 0.0, 0.6667, 0.4836], ["Si", 0.0, 0.1667, 0.4836], ["C", 0.1667, 0.6667, 0.47], ["C", 0.3333, 0.0, 0.47], ["C", 0.1667, 0.1667, 0.47], ["C", 0.3333, 0.5, 0.47], ["C", 0.5, 0.8333, 0.47], ["C", 0.5, 0.3333, 0.47], ["C", 0.6667, 0.6667, 0.47], ["C", 0.8333, 0.0, 0.47], ["C", 0.6667, 0.1667, 0.47], ["C", 0.8333, 0.5, 0.47], ["C", 0.0, 0.8333, 0.47], ["C", 0.0, 0.3333, 0.47], ["Si", 0.1667, 0.6667, 0.4292], ["Si", 0.3333, 0.0, 0.4292], ["Si", 0.1667, 0.1667, 0.4292], ["Si", 0.3333, 0.5, 0.4292], ["Si", 0.5, 0.8333, 0.4292], ["Si", 0.5, 0.3333, 0.4292], ["Si", 0.6667, 0.6667, 0.4292], ["Si", 0.8333, 0.0, 0.4292], ["Si", 0.6667, 0.1667, 0.4292], ["Si", 0.8333, 0.5, 0.4292], ["Si", 0.0, 0.8333, 0.4292], ["Si", 0.0, 0.3333, 0.4292], ["C", 1.0, 0.5, 0.4157], ["C", 0.1667, 0.8333, 0.4157], ["C", 0.0, 0.0, 0.4157], ["C", 0.1667, 0.3333, 0.4157], ["C", 0.3333, 0.6667, 0.4157], ["C", 0.3333, 0.1667, 0.4157], ["C", 0.5, 0.5, 0.4157], ["C", 0.6667, 0.8333, 0.4157], ["C", 0.5, 1.0, 0.4157], ["C", 0.6667, 0.3333, 0.4157], ["C", 0.8333, 0.6667, 0.4157], ["C", 0.8333, 0.1667, 0.4157], ["Si", 1.0, 0.5, 0.3747], ["Si", 0.1667, 0.8333, 0.3747], ["Si", 0.0, 0.0, 0.3747], ["Si", 0.1667, 0.3333, 0.3747], ["Si", 0.3333, 0.6667, 0.3747], ["Si", 0.3333, 0.1667, 0.3747], ["Si", 0.5, 0.5, 0.3747], ["Si", 0.6667, 0.8333, 0.3747], ["Si", 0.5, 1.0, 0.3747], ["Si", 0.6667, 0.3333, 0.3747], ["Si", 0.8333, 0.6667, 0.3747], ["Si", 0.8333, 0.1667, 0.3747], ["C", 0.1667, 0.6667, 0.3611], ["C", 0.3333, 0.0, 0.3611], ["C", 0.1667, 0.1667, 0.3611], ["C", 0.3333, 0.5, 0.3611], ["C", 0.5, 0.8333, 0.3611], ["C", 0.5, 0.3333, 0.3611], ["C", 0.6667, 0.6667, 0.3611], ["C", 0.8333, 0.0, 0.3611], ["C", 0.6667, 0.1667, 0.3611], ["C", 0.8333, 0.5, 0.3611], ["C", 0.0, 0.8333, 0.3611], ["C", 0.0, 0.3333, 0.3611], ["H", 0.1667, 0.6667, 0.338], ["H", 0.3333, 0.0, 0.338], ["H", 0.1667, 0.1667, 0.338], ["H", 0.3333, 0.5, 0.338], ["H", 0.5, 0.8333, 0.338], ["H", 0.5, 0.3333, 0.338], ["H", 0.6667, 0.6667, 0.338], ["H", 0.8333, 0.0, 0.338], ["H", 0.6667, 0.1667, 0.338], ["H", 0.8333, 0.5, 0.338], ["H", 0.0, 0.8333, 0.338], ["H", 0.0, 0.3333, 0.338], ["Si", 0.0065, 0.4963, 0.9998], ["Si", 0.1688, 0.8404, 1.0], ["Si", 0.9991, 0.9983, 0.9997], ["Si", 0.1767, 0.3355, 0.999], ["Si", 0.3289, 0.6703, 0.9991], ["Si", 0.3357, 0.1691, 0.0019], ["Si", 0.5044, 0.508, 0.0], ["Si", 0.6697, 0.8377, 0.9993], ["Si", 0.4977, 0.0018, 0.9993], ["Si", 0.6627, 0.3366, 0.9989], ["Si", 0.8427, 0.6705, 0.0014], ["Si", 0.8383, 0.1668, 0.0001], ["C", 0.1651, 0.67, 0.0134], ["C", 0.3354, 0.002, 0.0149], ["C", 0.1668, 0.1663, 0.0131], ["C", 0.336, 0.5063, 0.0131], ["C", 0.5, 0.8346, 0.0119], ["C", 0.5004, 0.3381, 0.0143], ["C", 0.6732, 0.6717, 0.013], ["C", 0.8347, 0.0006, 0.0144], ["C", 0.6685, 0.1695, 0.0113], ["C", 0.8361, 0.4979, 0.0123], ["C", 0.004, 0.8375, 0.0149], ["C", 0.0054, 0.3314, 0.0134], ["Si", 0.1661, 0.6674, 0.0542], ["Si", 0.3333, 0.9997, 0.0549], ["Si", 0.1659, 0.1663, 0.0542], ["Si", 0.3335, 0.5011, 0.0541], ["Si", 0.4997, 0.8333, 0.0537], ["Si", 0.5001, 0.3342, 0.0546], ["Si", 0.6679, 0.6679, 0.0541], ["Si", 0.8338, 0.9998, 0.0546], ["Si", 0.6667, 0.1672, 0.0535], ["Si", 0.8338, 0.4991, 0.0539], ["Si", 0.0011, 0.8345, 0.0549], ["Si", 0.0012, 0.3326, 0.0542], ["C", 0.1667, 0.5, 0.0679], ["C", 0.3333, 0.8333, 0.0679], ["C", 0.1667, 1.0, 0.0679], ["C", 0.3333, 0.3333, 0.0679], ["C", 0.5, 0.6667, 0.0679], ["C", 0.5, 0.1667, 0.0679], ["C", 0.6667, 0.5, 0.0679], ["C", 0.8333, 0.8333, 0.0679], ["C", 0.6667, 1.0, 0.0679], ["C", 0.8333, 0.3333, 0.0679], ["C", 0.0, 0.6667, 0.0679], ["C", 0.0, 0.1667, 0.0679], ["Si", 0.1667, 0.5, 0.1089], ["Si", 0.3333, 0.8333, 0.1089], ["Si", 0.1667, 1.0, 0.1089], ["Si", 0.3333, 0.3333, 0.1089], ["Si", 0.5, 0.6667, 0.1089], ["Si", 0.5, 0.1667, 0.1089], ["Si", 0.6667, 0.5, 0.1089], ["Si", 0.8333, 0.8333, 0.1089], ["Si", 0.6667, 1.0, 0.1089], ["Si", 0.8333, 0.3333, 0.1089], ["Si", 0.0, 0.6667, 0.1089], ["Si", 0.0, 0.1667, 0.1089], ["C", 0.1667, 0.6667, 0.1225], ["C", 0.3333, 0.0, 0.1225], ["C", 0.1667, 0.1667, 0.1225], ["C", 0.3333, 0.5, 0.1225], ["C", 0.5, 0.8333, 0.1225], ["C", 0.5, 0.3333, 0.1225], ["C", 0.6667, 0.6667, 0.1225], ["C", 0.8333, 0.0, 0.1225], ["C", 0.6667, 0.1667, 0.1225], ["C", 0.8333, 0.5, 0.1225], ["C", 0.0, 0.8333, 0.1225], ["C", 0.0, 0.3333, 0.1225], ["Si", 0.1667, 0.6667, 0.1633], ["Si", 0.3333, 0.0, 0.1633], ["Si", 0.1667, 0.1667, 0.1633], ["Si", 0.3333, 0.5, 0.1633], ["Si", 0.5, 0.8333, 0.1633], ["Si", 0.5, 0.3333, 0.1633], ["Si", 0.6667, 0.6667, 0.1633], ["Si", 0.8333, 0.0, 0.1633], ["Si", 0.6667, 0.1667, 0.1633], ["Si", 0.8333, 0.5, 0.1633], ["Si", 0.0, 0.8333, 0.1633], ["Si", 0.0, 0.3333, 0.1633], ["C", 1.0, 0.5, 0.1768], ["C", 0.1667, 0.8333, 0.1768], ["C", 0.0, 0.0, 0.1768], ["C", 0.1667, 0.3333, 0.1768], ["C", 0.3333, 0.6667, 0.1768], ["C", 0.3333, 0.1667, 0.1768], ["C", 0.5, 0.5, 0.1768], ["C", 0.6667, 0.8333, 0.1768], ["C", 0.5, 1.0, 0.1768], ["C", 0.6667, 0.3333, 0.1768], ["C", 0.8333, 0.6667, 0.1768], ["C", 0.8333, 0.1667, 0.1768], ["Si", 1.0, 0.5, 0.2177], ["Si", 0.1667, 0.8333, 0.2177], ["Si", 0.0, 0.0, 0.2177], ["Si", 0.1667, 0.3333, 0.2177], ["Si", 0.3333, 0.6667, 0.2177], ["Si", 0.3333, 0.1667, 0.2177], ["Si", 0.5, 0.5, 0.2177], ["Si", 0.6667, 0.8333, 0.2177], ["Si", 0.5, 1.0, 0.2177], ["Si", 0.6667, 0.3333, 0.2177], ["Si", 0.8333, 0.6667, 0.2177], ["Si", 0.8333, 0.1667, 0.2177], ["C", 0.1667, 0.6667, 0.2314], ["C", 0.3333, 0.0, 0.2314], ["C", 0.1667, 0.1667, 0.2314], ["C", 0.3333, 0.5, 0.2314], ["C", 0.5, 0.8333, 0.2314], ["C", 0.5, 0.3333, 0.2314], ["C", 0.6667, 0.6667, 0.2314], ["C", 0.8333, 0.0, 0.2314], ["C", 0.6667, 0.1667, 0.2314], ["C", 0.8333, 0.5, 0.2314], ["C", 0.0, 0.8333, 0.2314], ["C", 0.0, 0.3333, 0.2314], ["H", 0.1667, 0.6667, 0.2545], ["H", 0.3333, 0.0, 0.2545], ["H", 0.1667, 0.1667, 0.2545], ["H", 0.3333, 0.5, 0.2545], ["H", 0.5, 0.8333, 0.2545], ["H", 0.5, 0.3333, 0.2545], ["H", 0.6667, 0.6667, 0.2545], ["H", 0.8333, 0.0, 0.2545], ["H", 0.6667, 0.1667, 0.2545], ["H", 0.8333, 0.5, 0.2545], ["H", 0.0, 0.8333, 0.2545], ["H", 0.0, 0.3333, 0.2545], ["O", 0.8536, 0.6664, 0.6279], ["O", 0.9535, 0.5593, 0.7334], ["O", 0.4235, 0.7254, 0.8743], ["O", 0.5409, 0.0282, 0.7718], ["O", 0.8513, 0.1489, 0.9651], ["O", 0.8434, 0.794, 0.8337], ["Si", 0.0682, 0.262, 0.6547], ["O", 0.7402, 0.5236, 0.9234], ["O", 0.7749, 0.3325, 0.8371], ["O", 0.2144, 0.3432, 0.9638], ["Si", 0.826, 0.0644, 0.8835], ["O", 0.869, 0.4915, 0.883], ["Si", 0.7271, 0.6605, 0.8134], ["O", 0.3797, 0.0746, 0.8118], ["O", 0.4726, 0.7251, 0.7722], ["Si", 0.5584, 0.0658, 0.7367], ["Si", 0.4113, 0.8271, 0.65], ["O", 0.5229, 0.82, 0.6717], ["Si", 0.1661, 0.5652, 0.9418], ["Si", 0.1327, 0.4901, 0.835], ["Si", 0.8698, 0.4618, 0.8139], ["O", 0.132, 0.1701, 0.6685], ["O", 0.3629, 0.4614, 0.8666], ["O", 0.3643, 0.4908, 0.673], ["O", 0.8465, 0.2265, 0.8826], ["N", 0.9821, 0.5062, 0.6308], ["O", 0.1596, 0.343, 0.6262], ["O", 0.7441, 0.3463, 0.6862], ["O", 0.9792, 0.1091, 0.7217], ["Si", 0.3129, 0.6622, 0.7872], ["O", 0.6708, 0.9514, 0.8707], ["O", 0.0349, 0.4764, 0.9655], ["O", 0.3285, 0.1544, 0.6279], ["O", 0.9655, 0.7709, 0.9158], ["O", 0.1563, 0.522, 0.8693], ["O", 0.339, 0.3069, 0.8208], ["Si", 0.5931, 0.4394, 0.9423], ["O", 0.0424, 0.3182, 0.8298], ["Si", 0.3359, 0.0218, 0.9508], ["Si", 0.0002, 0.8321, 0.9492], ["N", 0.9735, 0.9721, 0.9615], ["O", 0.3003, 0.0522, 0.6927], ["O", 0.8321, 0.0174, 0.9164], ["Si", 0.6042, 0.3262, 0.7047], ["O", 0.809, 0.948, 0.6834], ["Si", 0.0038, 0.476, 0.7556], ["O", 0.3, 0.8063, 0.7934], ["N", 0.2742, 0.5138, 0.9203], ["O", 0.8845, 0.0276, 0.8093], ["Si", 0.0858, 0.257, 0.7384], ["Si", 0.5067, 0.887, 0.8607], ["O", 0.9427, 0.0389, 0.8658], ["Si", 0.983, 0.6894, 0.7118], ["O", 0.7624, 0.9177, 0.749], ["Si", 0.2353, 0.4628, 0.6955], ["O", 0.8876, 0.4067, 0.7822], ["O", 0.6962, 0.0667, 0.7194], ["Si", 0.9093, 0.5943, 0.9116], ["O", 0.2673, 0.6136, 0.7085], ["Ga", 0.2984, 0.1653, 0.6657], ["O", 0.64, 0.3458, 0.9638], ["N", 0.5339, 0.1977, 0.728], ["Si", 0.6877, 0.6361, 0.7088], ["Si", 0.9969, 0.6676, 0.6425], ["O", 0.5163, 0.9252, 0.8263], ["Si", 0.9457, 0.9691, 0.8346], ["Si", 0.3947, 0.4743, 0.8318], ["Si", 0.4372, 0.9659, 0.8004], ["Si", 0.2975, 0.1419, 0.8307], ["Si", 0.8344, 0.0012, 0.9504], ["N", 0.5791, 0.688, 0.7248], ["O", 0.4415, 0.3683, 0.9218], ["O", 0.4216, 0.9068, 0.7211], ["O", 0.3399, 0.6872, 0.6279], ["O", 0.1347, 0.8065, 0.6272], ["O", 0.3401, 0.1607, 0.9667], ["O", 0.9622, 0.9721, 0.6289], ["O", 0.1695, 0.5666, 0.7674], ["O", 0.6624, 0.3148, 0.6269], ["O", 0.9914, 0.3382, 0.739], ["Ga", 0.0279, 0.2037, 0.8011], ["O", 0.4671, 0.0008, 0.9642], ["O", 0.6087, 0.2446, 0.8854], ["O", 0.0659, 0.6047, 0.9211], ["O", 0.7905, 0.5537, 0.8102], ["O", 0.8798, 0.6861, 0.9668], ["O", 0.647, 0.4785, 0.7203], ["O", 0.3638, 0.0676, 0.9175], ["O", 0.3437, 0.1518, 0.8644], ["O", 0.503, 0.4887, 0.6279], ["O", 0.121, 0.038, 0.8276], ["O", 0.6927, 0.8749, 0.6282], ["Si", 0.8079, 0.0056, 0.7181], ["O", 0.1427, 0.8163, 0.7195], ["Si", 0.3089, 0.5592, 0.8839], ["O", 0.2316, 0.3518, 0.7198], ["Si", 0.833, 0.9765, 0.6489], ["N", 0.2984, 0.5546, 0.8169], ["O", 0.0818, 0.3836, 0.6773], ["O", 0.6855, 0.8645, 0.964], ["O", 0.4288, 0.9664, 0.8751], ["O", 0.8919, 0.1571, 0.6444], ["Si", 0.6289, 0.7591, 0.7586], ["Ga", 0.4593, 0.749, 0.7076], ["Ga", 0.8133, 0.3767, 0.6514], ["O", 0.0364, 0.5618, 0.825], ["O", 0.288, 0.8249, 0.6708], ["O", 0.4837, 0.9715, 0.6288], ["O", 0.8608, 0.7372, 0.7153], ["N", 0.5106, 0.5172, 0.963], ["N", 0.1709, 0.8729, 0.9619], ["Si", 0.3535, 0.4338, 0.9414], ["O", 0.5673, 0.5771, 0.8277], ["O", 0.3024, 0.6706, 0.9638], ["Si", 0.7739, 0.3229, 0.8723], ["O", 0.6549, 0.6186, 0.6739], ["Si", 0.4396, 0.1141, 0.8859], ["Si", 0.5048, 0.4861, 0.6625], ["Si", 0.2887, 0.9043, 0.7009], ["O", 0.7063, 0.7045, 0.7812], ["O", 0.4863, 0.3329, 0.6765], ["O", 0.1337, 0.2382, 0.7701], ["O", 0.9805, 0.6565, 0.6769]]}, "definitions": "The barrier for holes is the channel's valence edge less the insulator's, and that for electrons is the insulator's conduction edge less the channel's. By our own rule, the glass's valence edge passes over one filled level for every 20 anions, which in oxides usually puts it 0.2 to 0.7 eV under the highest, and with nitrogen can put it further. Its conduction edge passes over up to as many empty levels that are spread over fewer than ten atoms.", "run_times": ["r²SCAN and HSE06 on the channel's crystal (8 atoms): 8 s on 16 vCPUs (Intel Xeon).", "melt, quench and vibrations of the glass with PET-MAD, 6 runs (117 atoms): 2,548 to 3,934 s each on 4 vCPUs (AMD EPYC).", "r²SCAN relaxation of the glass in the DFT code, 6 runs (117 atoms): 154 to 211 s each on 16 vCPUs (AMD EPYC).", "levels of the glass in the DFT code, once with HSE06 and twice with dielectric-dependent PBE0, 6 runs (117 atoms): 202 to 371 s each on 16 vCPUs (AMD EPYC).", "melt and quench of the insulator on the channel with PET-MAD, 10 runs (291 atoms): 1,149 to 1,743 s each on 16 vCPUs (AMD EPYC, Intel Xeon).", "r²SCAN relaxation of the stack in the DFT code, 10 runs (387 atoms): 165 to 654 s each on 16 vCPUs (AMD EPYC, Intel Xeon)."]}